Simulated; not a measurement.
{"formula": "Sc7Zr5", "space_group": "Cm", "property": "Bader charges", "method": {"name": "r²SCAN, with Bader's analysis of the density", "program": "our DFT code", "known_error": "In our tests on over 100 crystals, our DFT code's and VASP's mean charges of an element differed by 0.01 e in the median, and by about 0.3 e at most, in perchlorates, where our DFT code's match a calculation with all the electrons."}, "notes": ["Sites are numbered by element in the order of the structure's list, and are given only where an element's atoms differ by 0.05 e or more.", "A Bader charge is not an oxidation state: in a salt it's usually smaller, and in an alloy it also counts how the atoms share the space.", "Our own script averages the atoms' charges, and gives any maximum of the density on a bond between two like atoms of a non-metal or metalloid to those atoms.", "Electrons between the atoms, as in an electride, count as an atom's unless the density has a maximum there."], "caution": "The crystal's structure or ground state is in some doubt; see the notes after the results.", "structure": {"cell": {"a": 13.763, "b": 4.561, "c": 10.295, "beta": 116.65}, "sites": [["Sc", "2a", 0, 0, 0], ["Sc", "2a", 0.0744, 0, 0.7396], ["Sc", "2a", 0.16, 0, 0.4885], ["Sc", "2a", 0.3258, 0, 0.9981], ["Sc", "2a", 0.4117, 0, 0.7383], ["Sc", "2a", 0.74, 0, 0.7374], ["Sc", "2a", 0.9093, 0, 0.2457], ["Zr", "2a", 0.243, 0, 0.2435], ["Zr", "2a", 0.4888, 0, 0.4927], ["Zr", "2a", 0.5836, 0, 0.2447], ["Zr", "2a", 0.6627, 0, 0.0032], ["Zr", "2a", 0.8277, 0, 0.4873]], "relaxed_in": "r²SCAN", "starting_structure": "a calculated one from the Alexandria database"}, "values": {"mean_charges_e": {"Sc": 0.86, "Zr": -1.15}, "charges_of_unlike_sites_e": {"Sc1": 0.89, "Sc2": 0.89, "Sc3": 0.97, "Sc4": 0.79, "Sc5": 0.81, "Sc6": 0.65, "Sc7": 1.03, "Zr1": -0.4, "Zr2": -1.39, "Zr3": -1.11, "Zr4": -1.73, "Zr5": -1.11}, "mean_basin_volumes_Å3": {"Sc": 17.1, "Zr": 33.3}, "electrons_outside_the_atoms_per_formula_unit": 0.28}, "ground_state": {"method": "r²SCAN", "program": "our DFT code", "energy_above_hull_meV_per_atom": 69, "magnetic_order": "ferrimagnetic", "kind_of_order_is_decided_in_this_method": false}, "notes_on_the_results": {"notes": ["The density has maxima away from the nuclei, whose 0.28 electrons per formula unit belong to no atom.", "The remaining notes are on the crystal's structure and ground state.", "Another structure of this formula, one from our own calculations in space group P1, lies 58 meV per atom below the crystal.", "The magnetic order is undecided, since the lowest states are too close to rank with confidence. DFT often gives a metal weak moments that the real one lacks, so this one's may not be real."]}, "run_times": {"this_property": ["Our DFT code, r²SCAN single point with Bader charges (12 atoms, 300 k-points, spin-polarised): 3.1 min on 16 vCPUs (AMD EPYC)."]}}